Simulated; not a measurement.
{"formula": "In4SbAs3", "space_group": "P-43m", "property": "vacancy", "of": {"defect": "As vacancy", "charge": 0}, "method": {"name": "r²SCAN+rVV10 supercell, relaxed in a fixed cell", "program": "dft", "known_error": "In 25 pure metals the vacancy's energy was 0.3 eV from the measured one on average and up to 1.1 eV off; no alloy or metallic compound was checked, and of magnetic compounds only two oxides, whose O vacancies were 0.3 and 0.9 eV too high."}, "notes": ["It is in a supercell of 48 atoms that repeats every 10.7 Å.", "Its cell was run without spin, so no moment was looked for.", "In the compound the chemical potential of As is at most its element's, and wherever it is lower, the vacancy costs less by as much.", "The values leave out spin–orbit coupling."], "caution": "The crystal's structure or ground state is in some doubt; see the notes after the results.", "structure": {"cell": {"a": 6.195}, "sites": [["In", "4e", 0.2582, 0.2582, 0.2582], ["Sb", "1a", 0, 0, 0], ["As", "3c", 0, 0.5, 0.5]], "relaxed_in": "r²SCAN+rVV10", "starting_structure": "an ordered model of a disordered alloy, made by putting other elements into a structure from the Materials Project or the Crystallography Open Database and relaxing it with the learned potential PET-OMat"}, "values": {"formation_energy_with_its_atom_put_in_its_element_eV": 2.42, "the_same_with_no_atom_moved_eV": 3.27, "element_as": "grey As (space group R-3m)", "change_of_net_moment_muB": null}, "ground_state": {"method": "r²SCAN+rVV10", "program": "dft", "energy_above_hull_meV_per_atom": 18, "magnetic_order": "none"}, "notes_on_the_results": {"notes": ["Relaxing moves the nearest atoms: 4 In by 0.33 Å inwards on average. The distances that shorten by 0.4 Å or more, to under 3.6 Å, are 2 In–In from 4.24 to 3.09 Å.", "A learned potential (PET-OMat) gave DFT its first guess, and found no other low minimum by pushing the atoms around this vacancy. From the undistorted crystal, DFT reached the same energy.", "The remaining notes are on the crystal's structure and ground state.", "The ground state's bands, in r²SCAN+rVV10, touch or overlap only slightly, and that functional can close a real gap."]}, "run_times": {"this_property": ["The learned potential PET-OMat, relaxations of a supercell with a vacancy (47 atoms, 1 defect position): 28 s on 16 vCPUs (AMD EPYC).", "r²SCAN+rVV10 relaxation in a fixed cell, 3 runs (16 k-points): from 40 s (48 atoms, 6 steps) to 68 s (47 atoms, 8 steps) on 16 vCPUs (AMD EPYC), summing to 2.6 min.", "r²SCAN+rVV10 single point, 2 runs (8 atoms): 17 s (96 k-points) and 61 s (882 k-points) on 4 vCPUs (AMD EPYC).", "r²SCAN+rVV10 single point, 2 runs (47 atoms): 28 s (16 k-points) and 2.9 min (147 k-points) on 16 vCPUs (AMD EPYC).", "Together these used 1.8 vCPU-hours.", "Its runs, timed or not, include those on the perfect crystal, but not any shared ones behind its element's energy."]}}